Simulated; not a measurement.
{"formula": "Ti3N2", "space_group": "P-3m1", "property": "relaxed structure and formation energy", "method": {"name": "r²SCAN", "program": "dft", "known_error": "On compounds other than oxides and halides in our tests, it missed measured formation enthalpies by 0.06 eV per atom and volumes by 1.6% on average. Its competing phases and elements may have used any of our builds. Put on one zero, their energies agreed within 0.13 meV per atom in nine of ten, but about one magnetic run in fifty ended in another state."}, "notes": ["A learned potential took the relaxation's first steps, and DFT finished it. No distortion of lower symmetry was looked for, except any that an order of spins or orbitals brings, so the crystal may be unstable against one.", "The hull is built from a list of measured and predicted phases of these elements, in the same method. Most of those were relaxed by a learned potential and then loosely by DFT, which in a few left the potential's cell as it was.", "In our tests the cohesive energies of 22 transition metals missed by 0.4 eV per atom on average, and a compound carries its elements' errors in proportion.", "The states at the Fermi level are averaged over about 0.1 eV.", "A label such as Ti1 counts that element's sites, in the structure's order.", "The formation energy is relative to ω-Ti (lower in r²SCAN than its usual form) and N₂ molecules."], "caution": "Some of these results are doubtful; see the notes after them.", "values": {"formation_energy_eV_per_atom": -1.589, "energy_above_hull_meV_per_atom": 86, "cohesive_energy_eV_per_atom": 6.32, "band_gap_eV": 0.0, "states_at_fermi_level_per_eV_per_atom": 0.67, "unenhanced_sommerfeld_coefficient_mJ_per_K2_per_mol_of_atoms": 1.57, "density_g_per_cm3": 5.06, "volume_Å3_per_atom": 11.26, "magnetic_order": "ferromagnetic", "kind_of_order_is_decided_in_this_method": false, "net_moment_μB_per_formula_unit": 0.57, "dimensions_of_bonding": 3, "is_polar": false, "nearest_neighbours_Å": {"Ti–N": 2.06}, "neighbours": {"Ti1": "6 N at 2.14 Å and 12 Ti (6 at 2.91 and 6 at 3.01 Å) [TiN₆ octahedron]", "Ti2": "3 N at 2.06 Å and 12 Ti (3 at 2.91, 6 at 3.01 and 3 at 3.04 Å)", "N": "6 Ti (3 at 2.06 and 3 at 2.14 Å)"}, "lowest_mixture_of_other_formulas": [{"formula": "Ti6N5", "space_group": "C2/m", "share_of_atoms": 0.55, "formation_energy_eV_per_atom": -1.854, "structure_is_from": "Alexandria"}, {"formula": "Ti2N", "space_group": "P4_2/mnm", "share_of_atoms": 0.45, "formation_energy_eV_per_atom": -1.458, "structure_is_from": "the Materials Project"}], "energy_above_that_mixture_meV_per_atom": 86}, "structure": {"cell": {"a": 3.011, "c": 7.171}, "sites": [["Ti", "1a", 0, 0, 0], ["Ti", "2d", "1/3", "2/3", 0.326], ["N", "2d", "1/3", "2/3", 0.8268]], "relaxed_in": "r²SCAN", "before_relaxation": {"source": "a calculated one from the Alexandria database", "space_group": "P-3m1", "cell": {"a": 3.027, "c": 7.195}, "sites": [["Ti", "1a", 0, 0, 0], ["Ti", "2d", "1/3", "2/3", 0.3258], ["N", "2d", "1/3", "2/3", 0.8259]]}}, "notes_on_the_results": {"notes": ["Through its 6 N, Ti1 shares edges with 12 Ti, and corners with 6 Ti (Ti–N–Ti 177°). Through its 3 N, Ti2 shares edges with 3 Ti, and corners with 9 Ti (Ti–N–Ti 94 to 177°).", "Another structure of this formula, one built by analogy with a form of Hf₃N₂, in space group R-3m, lies 76 meV per atom below the crystal. That structure has a formation energy of −1.665 eV per atom and 11.2 Å³ per atom, and is listed with 5 atoms in its primitive cell. On its own mesh of k-points, that structure's gap is zero in r²SCAN.", "The magnetic order is undecided, since a rougher run with opposed spins, which are slight within the atomic spheres, ended near or below parallel spins and wasn't followed up. DFT often gives a metal weak moments that the real one lacks, so this one's may not be real."]}, "run_times": {"relaxation_and_ground_state": ["The learned potential PET-MAD, first guess at the structure, which DFT may not use (5 atoms): 8 s on 4 vCPUs (AMD EPYC).", "r²SCAN single point, 8 runs: from 5 s (5 atoms, 576 k-points, light settings) to 13 s (5 atoms, 1,792 k-points, spin-polarised) on 4 vCPUs (AMD EPYC), summing to 73 s.", "r²SCAN single point, 4 runs (10 atoms, 288 k-points, spin-polarised, light settings): 8 to 14 s each on 16 vCPUs (AMD EPYC), summing to 42 s.", "r²SCAN relaxation, 3 runs (5 atoms): from 9 s (735 k-points, spin-polarised, 6 steps) to 12 s (1,792 k-points, spin-polarised, 6 steps) on 16 vCPUs (AMD EPYC), summing to 30 s.", "r²SCAN single point with band energies (5 atoms, 1,792 k-points, bands at 378 k-points, spin-polarised): 8 s on 16 vCPUs (AMD EPYC).", "Together these used 27 vCPU-minutes."]}}